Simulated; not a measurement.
{"formula": "NbSi2", "space_group": "P6_422", "property": "Bader charges", "method": {"name": "r²SCAN, with Bader's analysis of the density", "program": "our DFT code", "known_error": "In our tests on over 100 crystals, our DFT code's and VASP's mean charges of an element differed by 0.01 e in the median, and by about 0.3 e at most, in perchlorates, where our DFT code's match a calculation with all the electrons."}, "notes": ["A Bader charge is not an oxidation state: in a salt it's usually smaller, and in an alloy it also counts how the atoms share the space.", "Our own script averages the atoms' charges, and gives any maximum of the density on a bond between two like atoms of a non-metal or metalloid to those atoms.", "Electrons between the atoms, as in an electride, count as an atom's unless the density has a maximum there."], "values": {"mean_charges_e": {"Nb": 0.9, "Si": -0.45}, "mean_basin_volumes_Å3": {"Nb": 13.7, "Si": 15.0}}, "structure": {"cell": {"a": 4.796, "c": 6.579}, "sites": [["Nb", "3c", 0.5, 0, 0], ["Si", "6i", 0.1584, 0.3168, 0]], "relaxed_in": "r²SCAN", "starting_structure": "a calculated one from the Alexandria database"}, "ground_state": {"method": "r²SCAN", "program": "our DFT code", "energy_above_hull_meV_per_atom": 0, "magnetic_order": "none"}, "run_times": {"this_property": ["Our DFT code, r²SCAN single point with Bader charges (9 atoms, 968 k-points): 22 s on 4 vCPUs (AMD EPYC)."]}}